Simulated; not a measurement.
{"formula": "LaPd", "space_group": "Pnma", "property": "plasma frequency and Fermi velocity", "method": {"name": "r²SCAN", "program": "The DFT code and BoltzTraP2 26.3.1", "known_error": "In our tests on 28 metals, its plasma frequencies missed the measured ones by 13% in the median and were mostly too high, most of all in the magnets Fe and FeSn, at 1.7 and 2.6 times the measured."}, "notes": ["BoltzTraP2 interpolated the bands from 3132 irreducible k-points. The sums over the Fermi surface are at 300 K, without spin–orbit coupling. The plasma frequency is Drude's, unscreened. All electrons are taken to have one mean free path λ, which isn't calculated. Correlations that make electrons heavier are left out."], "structure": {"cell": {"a": 7.474, "b": 4.737, "c": 5.771}, "sites": [["La", "4c", 0.1858, 0.25, 0.1445], ["Pd", "4c", 0.0427, 0.25, 0.6538]], "relaxed_in": "r²SCAN", "starting_structure": "a calculated one from the Alexandria database"}, "values": {"plasma_frequency_eV": 3.12, "rms_fermi_velocity_1e5_m_per_s": 3.8, "resistivity_times_mean_free_path_1e-16_ohm_m2": 20.3, "lowest_plasma_frequency_eV": 2.71, "highest_plasma_frequency_eV": 3.76, "resistivity_times_mean_free_path_along_best_axis_1e-16_ohm_m2": 14.3, "resistivity_times_mean_free_path_along_worst_axis_1e-16_ohm_m2": 27.5}, "ground_state": {"method": "r²SCAN", "program": "dft", "energy_above_hull_meV_per_atom": 0, "magnetic_order": "none"}, "notes_on_the_results": {"notes": ["The plasma frequency is 3.76 eV along b, 2.78 along a and 2.71 along c, with a root mean square of 3.12. On their own k-mesh, these sums have 0.66 states per eV and atom at the Fermi level.", "The resistivity times λ is 14.3 × 10⁻¹⁶ Ω m² along b, 24.2 along a and 27.5 along c, with a harmonic mean of 20.3."]}, "run_times": {"this_property": ["r²SCAN single point with band energies (8 atoms, 240 k-points, bands at 81 k-points): 25 s on 4 vCPUs (AMD EPYC).", "r²SCAN single point with band energies, 10 runs (8 atoms, 240 k-points): from 12 s (bands at 180 k-points) to 36 s (bands at 1,044 k-points) on 16 vCPUs (AMD EPYC), summing to 3.7 min.", "BoltzTraP2, band interpolation and Boltzmann transport, 5 runs (8 atoms, 5 bands): from 3 s (81 irreducible k-points) to 63 s (3,132 irreducible k-points) on 4 vCPUs (AMD EPYC), summing to 80 s.", "Together these used 66 vCPU-minutes."]}}